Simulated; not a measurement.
{"formula": "RhAsS", "space_group": "Pca2_1", "property": "dielectric response", "method": {"name": "r²SCAN perturbation theory, at 0 K", "program": "dft", "known_error": "In our tests against measurements, in r²SCAN, electronic permittivities over 5, in transition metals' compounds, were typically 16% too high (12 crystals), and static ones under 20 in those compounds were 13% off (10, mostly measured at room temperature)."}, "notes": ["In our tests on crystals that have gaps under 1.5 eV and no Pb or Bi, the electronic permittivity was up to 40% off.", "The indices and the reflectance, at normal incidence, hold well below the gap and above the vibrations, and the polarisability is by Clausius and Mossotti's relation. A single permittivity is a mean over directions, and the single index and the reflectance follow from the mean electronic permittivity. The principal indices are listed lowest first, and the birefringence is their spread.", "Tensors have x along a and y in the plane of a and b, and a Born tensor is that of the atom at its site's listed position, with a row for each direction of the field.", "The listed frequencies are harmonic, at Γ and transverse, with each degenerate set given once. Stability away from Γ wasn't calculated.", "The static permittivity is for a cell that keeps its shape, so it leaves out any part from a piezoelectric strain.", "The remaining notes are on the crystal's structure and ground state.", "The gap in r²SCAN is typically 20 to 30% too narrow, by our tests."], "caution": "Some of these results are doubtful; see the notes after them.", "values": {"static_permittivity": 19.6, "electronic_permittivity": 16.3, "ionic_permittivity": 3.29, "refractive_index": 4.04, "principal_refractive_indices": [4.014, 4.051, 4.059], "birefringence": 0.046, "reflectance_below_the_gap": 0.364, "electronic_polarisability_Å3_per_formula_unit": 9.78, "static_permittivity_tensor": [[19.8, 0, 0], [0, 18.8, 0], [0, 0, 20.2]], "electronic_permittivity_tensor": [[16.4, 0, 0], [0, 16.1, 0], [0, 0, 16.5]], "born_charges_e": [{"site": "Rh", "mean": -2.82, "tensor": [[-2.83, -0.48, 0.54], [-0.52, -2.81, 0.56], [0.56, 0.67, -2.82]]}, {"site": "As", "mean": 2.9, "tensor": [[2.93, -0.07, 0.48], [-0.47, 2.72, -0.39], [0.18, -0.29, 3.04]]}, {"site": "S", "mean": -0.08, "tensor": [[-0.1, -0.39, -0.24], [-0.27, 0.09, 0.04], [-0.23, 0.45, -0.22]]}], "infrared_active_frequencies_cm-1": [146, 146, 149, 210, 211, 213, 221, 227, 231, 246, 250, 254, 255, 272, 294, 310, 314, 325, 327, 339, 340, 367, 385, 386], "permittivity_that_each_adds": [0.16, 0.11, 0.13, 0.08, 0.1, 0.11, 0.06, 0.12, 0.18, 0.05, 0.0, 0.79, 0.41, 0.28, 0.54, 0.01, 0.02, 0.06, 0.04, 0.02, 0.01, 0.0, 0.0, 0.0], "other_optical_frequencies_cm-1": [146, 161, 163, 225, 257, 278, 319, 335, 385], "highest_polar_longitudinal_frequency_cm-1": 386}, "structure": {"cell": {"a": 5.808, "b": 5.818, "c": 5.8}, "sites": [["Rh", "4a", 0.0001, 0.2469, 0], ["As", "4a", 0.1145, 0.6339, 0.1146], ["S", "4a", 0.1133, 0.1366, 0.3875]], "relaxed_in": "r²SCAN", "starting_structure": "a calculated one from the Open Quantum Materials Database"}, "ground_state": {"method": "r²SCAN", "program": "dft", "energy_above_hull_meV_per_atom": 0, "magnetic_order": "none"}, "notes_on_the_results": {"notes": ["The k-mesh may be coarse for the vibrations. It wasn't refined further, since a small error in their forces would change the static permittivity by under 4%.", "Of the 3.29 that the ions add to the mean permittivity, 0.79 comes from the vibration at 254 cm⁻¹ (kinetic energy 61% As, 22% Rh and 17% S), 0.54 from that at 294 cm⁻¹ (63% As and 34% Rh) and 0.41 from that at 255 cm⁻¹ (66% As, 23% Rh and 11% S). The lowest vibration that adds 0.1 or more is at 146 cm⁻¹ (52% Rh and 39% As), and adds 0.16. The polar vibrations' mean frequency, weighted by what each adds and taken over inverse squares, is 228 cm⁻¹.", "The lowest optical vibration's kinetic energy is 50% Rh and 40% As, and the highest one's 88% S and 11% As."]}, "run_times": {"this_property": ["r²SCAN DFPT Γ-point phonons, permittivity and Born charges with their ground state (12 atoms, 96 k-points, further k-points of its own for the field's response): 69 s on 16 vCPUs (AMD EPYC)."]}}